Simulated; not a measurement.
{"formula": "CaLa2MgFe", "space_group": "P4/mmm", "property": "magnetocrystalline anisotropy and orbital moments", "method": {"name": "r²SCAN with spin–orbit coupling, in the projected form, by second variation, summed by tetrahedra", "program": "dft", "known_error": "On 20 ferromagnetic metals in our tests, given their measured structures and orders, it had the measured easy direction for 16 and the anisotropy constant within a factor of two for 10, but another order can reverse its sign. r²SCAN has no unique form for spins that can tilt. On 60 random magnets with small cells, in the DFT code but with smearing, older PAW data and coarser k-meshes, the spin–orbit part in its multicollinear form, which we trust less, differed from the projected form's by a median of 21%, and had the other sign for 6. In the projected form, second variation came within 10% of self-consistent runs for 56 of the 58 of those that had both."}, "notes": ["The anisotropy is for 0 K, and includes the dipolar energy. We haven't tested the orbital moments against measurements.", "The remaining notes are on the crystal's structure and ground state.", "r²SCAN puts the magnetic metals Cr, Fe and Co too low in energy beside many of their compounds, so one that has been made can seem unstable, most of all where that element is among its competing phases.", "r²SCAN can give a metal moments that are too large, or that the real one lacks, and can choose the wrong order."], "caution": "The crystal's structure or ground state is in some doubt; see the notes after the results.", "structure": {"cell": {"a": 5.373, "c": 5.401}, "sites": [["Ca", "1a", 0, 0, 0], ["La", "2e", 0, 0.5, 0.5], ["Mg", "1c", 0.5, 0.5, 0], ["Fe", "1d", 0.5, 0.5, 0.5]], "relaxed_in": "r²SCAN", "starting_structure": "a calculated one from the Alexandria database"}, "values": {"anisotropy_constant_MJ_per_m3": -0.29, "anisotropy_energy_meV_per_magnetic_atom": -0.28, "easy_plane_at_right_angles_to": "c", "direction_is_clear_of_the_k_point_error": true, "orbital_moments_μB": {"spins along c": {"Fe": 0.03}, "spins along a": {"Fe": 0.045}}}, "ground_state": {"method": "r²SCAN", "program": "dft", "energy_above_hull_meV_per_atom": 224, "magnetic_order": "antiferromagnetic"}, "notes_on_the_results": {"notes": ["In the calculated order, spins are opposed in all of the Fe–Fe pairs at 5.37 Å and in all at 5.40 Å. The real crystal's pattern can be another.", "Spin–orbit coupling is added to the collinear state by second variation. In r²SCAN the spin moments within atomic spheres are Fe ±1.69 μB.", "The spins lie in the plane at right angles to c. Along c they cost 0.280 meV per magnetic atom more, so K = −0.288 MJ/m³, to within about 0.008 from the k-points and how they are summed.", "In meV per magnetic atom, the energy along a less that along c is made of −0.272 from spin–orbit coupling in second variation with smearing, −0.009 from removing the smearing and +0.001 from the dipolar fields between the atoms (without a sample's shape). Half the change in each element's spin–orbit energy is Ca −0.005, La −0.216, Mg +0.003, Fe −0.047. That splits what two elements cause together equally between them, and would add up to the first part if second order were exact.", "Orbital moments are means over a site's atoms, projected on orthogonalised (Löwdin) atomic orbitals, in second variation, and positive where parallel to the atom's spin.", "The dipolar part is summed over the spin density of the run without spin–orbit coupling. It leaves out each atom's field on itself, taking an atom to be all the points that lie nearest to it. With touching spheres as the atoms, it would be +0.002 meV per magnetic atom, in place of +0.001.", "In its projected form, r²SCAN sees the spin density only along the direction that is being tested, so a tilt of the spins away from that direction has no exchange field.", "The finest k-mesh has 1,000 points. The directions' energies are summed on it by tetrahedra, which have no smearing but converge more slowly with the k-mesh. The density, the spin and orbital moments and the elements' shares have a Gaussian smearing of 0.1 eV. The PAW data and the cutoff, of 561 eV, are the defaults of the DFT code.", "The remaining notes are on the crystal's structure and ground state.", "Against the structure on which the magnetic orders were first compared, the lowest one's relaxation strains the crystal by up to 2.0%."]}, "run_times": {"this_property": ["r²SCAN single point (10 atoms, 5×5×5 k-mesh, spin-polarised): 32 s on 4 vCPUs (Intel Xeon).", "NumPy and SciPy, dipolar sum over the spin density: 7 s on 4 vCPUs (Intel Xeon).", "r²SCAN single point with force-theorem magnetic anisotropy, continued from the converged state (10 atoms, 5×5×5 k-mesh, 10×10×10 k-mesh for the non-self-consistent bands, spin-polarised): 4.7 min on 4 vCPUs (Intel Xeon).", "Together these used 21 vCPU-minutes."]}}